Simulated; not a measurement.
{"film": "amorphous In–Ga–Zn oxide (In:Ga:Zn = 3:2:1)", "defect": "one added H", "method": "Plane-wave PAW DFT in VASP 6.6.1, with the potentials In_d, Ga_d_GW, Zn, O and H, at 450 eV, in a periodic amorphous cell of about 72 metal atoms, made self-consistent at the one k-point (¼, ¼, ¼). Each run begins with a rough one in PBEsol, which in a charged cell gives a BRMIX warning, as it starts from neutral atoms. Every run is a single point at a structure that r²SCAN relaxed in our DFT code, in a cell that a learned potential had quenched. A defect's structure is a minimum from a search about one site. It needn't be the lowest there, nor its charge the stable one. The cell has one defect for about 100 O, and a uniform background cancels any charge. Its O are matched to the perfect film's by the least movement, which also names any vacant site, and a distance from the defect is from the nearest of that site and its H. r²SCAN and LAK are meta-GGAs, and HSE06 is a screened hybrid. A shift is a core electron's binding energy, as XPS sees it, less its element's mean in the perfect cell. An initial-state shift has no hole, and is that of the depth of r²SCAN's 1s level, for the metals too. A shift with the hole comes from the cost in total energy of taking an electron from one atom's O 1s, In 3d, Ga 2p or Zn 2p shell and out of the cell, while the valence electrons relax, without spin, and the atoms and the other core electrons are held. That cost less the 1s level's depth is set against its mean over eight O, or two atoms of that metal, drawn at random from the perfect cell, and the difference is added to the initial-state shift. A defect's cell is aligned with the perfect one on the levels of the half of the atoms that lie furthest from the defect. The atoms described are any hydroxyl's O, the nearest metal to any H on metal and, where electrons are trapped, the nearby metal or pair of metals whose spheres gain most s electrons in r²SCAN. Beside an H, those must also match the metals that hold the electrons in our DFT code. If that leaves no O or no metal, the most changed one is added, which is that within 4 Å whose 1s level the defect moves most, up or down. In, Ga and Zn count as bonded to O within 2.65, 2.35 and 2.5 Å, and to H within 2.45, 2.2 and 2.25, and H to O within 1.3.", "film's_making": "The film is modelled by 8 cubic, periodic and stoichiometric cells of 174 atoms, with no surface and no hydrogen of their own. A learned potential cooled each from a melt, at 10 K/ps from 1,900 to 700 K, at no pressure. r²SCAN relaxed the cells to zero pressure, though a cube keeps a shear stress of about 1 GPa, and aged them: it put a vacancy (neutral, and +2) or a proton at each O, or a hydride beside each metal atom, relaxed, undid that and relaxed again, and kept any form that was over 0.04 eV lower with no O–O or metal–metal bond. A wider search can still find lower ones. A sputtered or ALD film isn't made so, and its structure may differ.", "known_errors": "An initial-state shift can have the wrong sign beside a defect: in our first 450 or so defects, r²SCAN's hole added 0.4 to 1.0 eV at a hydroxyl, and took 0.3 to 1.0 eV from a metal with trapped electrons, 0.2 ± 0.1 from a hydride's metal and 0.1 ± 0.2 from an O beside a vacancy. Beside a charged defect that was alone, with no free carriers, the shifts would be roughly 0.2 eV higher for each positive charge and lower for each negative one, which can be 100% of them, and that isn't added. The few drawn atoms leave the zero of the shifts with a hole unsure by about 0.04 eV, or 8% of a shift of 0.5 eV. In five defects' cells, a cutoff of 600 eV or four k-points moved r²SCAN's shifts by at most 0.01 eV, or 2% of their mean size. Between gases, such shifts were within about 5% of those of PySCF with all electrons, though each metal had only two or three gases. No larger cell was tried, and no second code has repeated a film.", "lab_check": "Against hydroxyls' measured O 1s shifts in eight crystalline hydroxides and oxyhydroxides, r²SCAN's were 14% (0.16 eV) off on average, mostly too small, which passes our bar of 25%. LAK's and HSE06's were 12% off. In amorphous InGaZnO₄, ZnGa₂O₄ and ZnAl₂O₄, seven separations of O 1s from a metal's line, less the same in that metal's own oxide, were 92% (0.23 eV) off in r²SCAN, which misses that bar, though the sources themselves scatter by 0.1 to 0.3 eV. The shifts of metal–metal bonds in GaSe and InSe had the right sign and were 33% too small, but are too few for a test. No shift at a vacancy or a hydride was checked.", "series": "XPS shifts: added H atoms in amorphous In–Ga–Zn oxide (In:Ga:Zn = 3:2:1)", "cell": {"name": "cell 3, site 129", "atoms_with_no_defect": "In36 Ga24 Zn12 O102", "side_Å": 12.99, "film's_density_g/cm³": 6.15}, "charge": "+1", "hydrogen_is": "a hydroxyl", "atoms_within_4_Å_of_the_defect_or_described_below,_by_their_numbers_in_this_cell,_xyz_in_Å": "H 174: 0.00 0.00 0.00; O 91: -0.67 -0.54 0.49; O 133: 0.90 0.97 -0.99; Ga 52: -2.21 0.76 0.56; Zn 60: -0.22 -2.43 -0.05; O 173: -0.85 2.12 1.12; Zn 68: 2.38 -0.64 -0.76; In 20: 1.30 1.70 1.46; O 138: -1.97 1.18 -1.28; In 22: 0.25 -0.26 -2.65; O 129: 1.87 -2.03 0.49; Zn 70: -0.88 -0.69 2.60; O 153: 0.41 -2.14 -1.82; In 0: -0.40 2.67 -1.03; O 117: 0.97 0.13 2.85; O 128: 3.05 0.44 0.76; O 123: -2.79 -0.53 1.79; In 12: 2.75 -0.98 2.34; O 125: -1.89 -3.25 0.35; O 98: 2.77 -0.43 -2.62; O 85: -1.60 -0.44 -3.54", "atoms": [{"line": "O 1s of atom 91", "is": "a hydroxyl's O", "neighbours_(and_how_many_O_each_metal_has)": "Zn at 2.01 Å (4 O), Ga at 2.03 Å (5 O), Zn at 2.12 Å (4 O); H at 0.992 Å", "from_the_defect_Å": 0.99, "in_the_perfect_film": "Ga at 1.96 Å (5 O), Zn at 1.97 Å (4 O), Zn at 2.04 Å (5 O), In at 2.32 Å (6 O)", "moved_from_there_Å": 0.43, "initial-state_shift_in_r²SCAN_eV": 0.32, "of_which_the_change_from_the_perfect_film_eV": 0.89, "shift_with_the_hole_eV": {"r²SCAN": 0.88, "LAK": 0.99, "HSE06": 0.87}}, {"line": "In 3d of atom 20", "is": "the most changed metal within 4 Å", "neighbours": "O at 2.08, 2.13, 2.22, 2.26, 2.27 and 2.58 Å; nearest metal In at 3.17 Å", "from_the_defect_Å": 2.59, "in_the_perfect_film": "O at 2.15, 2.15, 2.21, 2.24, 2.32 and 2.32 Å; nearest metal In at 3.04 Å", "moved_from_there_Å": 0.52, "initial-state_shift_in_r²SCAN_eV": 0.4, "of_which_the_change_from_the_perfect_film_eV": 0.41, "shift_with_the_hole_eV": {"r²SCAN": 0.27, "LAK": 0.29, "HSE06": 0.29}}], "other_atoms_within_4_Å": {"columns": "the atom (and its neighbours), its distance from the defect in Å, its initial-state shift in r²SCAN, and the change in that from the perfect film, in eV", "rows": ["O 133 (In3Zn) 1.65 0.06 0.18", "Ga 52 (5 O) 2.40 0.13 0.12", "Zn 60 (4 O) 2.44 0.04 0.14", "O 173 (In3Ga) 2.55 0.33 0.18", "Zn 68 (4 O) 2.57 0.41 0.04", "O 138 (InGa2, was In2Ga2) 2.63 0.07 -0.28", "In 22 (6 O) 2.67 -0.14 -0.10", "O 129 (InGaZn2) 2.80 0.27 0.06", "Zn 70 (4 O, was 5 O) 2.83 0.16 0.21", "O 153 (In2Zn, was In2Zn2) 2.84 -0.41 -0.29", "In 0 (6 O) 2.89 0.26 0.04", "O 117 (In3Zn) 3.01 0.07 0.35", "O 128 (In3Zn) 3.17 0.01 0.08", "O 123 (In2GaZn) 3.36 -0.08 0.22", "In 12 (6 O) 3.74 -0.22 0.08", "O 125 (InZn2) 3.78 -0.28 0.01", "O 98 (InGaZn2, was GaZn2) 3.84 0.28 0.26", "O 85 (InGa2) 3.91 -0.40 0.10"]}, "initial-state_shifts_in_r²SCAN_of_the_cell's_101_O_other_than_a_hydroxyl's": {"mean_change_from_the_perfect_film_of_the_11_within_4_Å_eV": 0.08, "greatest_eV": {"here": 0.72, "at_the_same_sites_in_the_perfect_film": 0.74}, "number_over_+0.8_eV": {"here": 0, "at_the_same_sites_in_the_perfect_film": 0}}, "rough_addition_to_the_shifts_beside_the_defect_if_it_were_alone,_with_no_background_or_free_carriers,_as_a_point_charge_in_the_film's_calculated_static_permittivity_eV": 0.18, "mean_seconds_for_one_hole_on_16_vCPUs,_with_the_last_two_starting_from_r²SCAN's_orbitals": {"the start in PBEsol": 271, "r²SCAN": 407, "LAK": 480, "HSE06": 2750}, "run_times": ["r²SCAN ground state, with core levels and field gradients, in VASP, 2 runs (174 to 175 atoms): 504 to 928 s each on 16 vCPUs (AMD EPYC).", "single points with a core hole in r²SCAN, then LAK, then HSE06, in VASP, 2 runs (175 atoms): 3,730 to 4,089 s each on 16 vCPUs (Intel Xeon).", "LAK ground state, with core levels and field gradients, in VASP (175 atoms): 775 s on 16 vCPUs (Intel Xeon).", "HSE06 ground state, with core levels and field gradients, in VASP (175 atoms): 3,248 s on 16 vCPUs (AMD EPYC)."]}